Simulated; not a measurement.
{"formula": "RbOsSbO6", "space_group": "Imma", "property": "relaxed structure and formation energy", "method": {"name": "r²SCAN", "program": "dft", "known_error": "On oxides and halides in our tests, it missed measured formation enthalpies by 0.07 eV per atom and volumes by 1% on average. Its competing phases and elements may have used any of our builds. Put on one zero, their energies agreed within 0.13 meV per atom in nine of ten, but about one magnetic run in fifty ended in another state."}, "notes": ["A learned potential took the relaxation's first steps, and DFT finished it. No distortion of lower symmetry was looked for, except any that an order of spins or orbitals brings, so the crystal may be unstable against one.", "The hull is built from a list of measured and predicted phases of these elements, in the same method. Most of those were relaxed by a learned potential and then loosely by DFT, which in a few left the potential's cell as it was.", "In our tests the cohesive energies of 22 transition metals missed by 0.4 eV per atom on average, and a compound carries its elements' errors in proportion.", "A label such as O1 counts that element's sites, in the structure's order.", "The formation energy is relative to bcc Rb, hcp Os, rhombohedral Sb and O₂ molecules.", "Our list of phases has no other structure of this formula, so none was compared.", "Without a U, r²SCAN can turn an insulating oxide or halide with moments into a metal.", "The magnetic orders were compared without spin–orbit coupling, which is strong on Os, and can change which is lowest.", "r²SCAN can give a metal moments that are too large, or that the real one lacks, and can choose the wrong order."], "caution": "Some of these results are doubtful; see the notes after them.", "structure": {"cell": {"a": 7.189, "b": 7.228, "c": 10.192}, "sites": [["Rb", "4e", 0, 0.25, 0.6337], ["Os", "4a", 0, 0, 0], ["Sb", "4c", 0.25, 0.25, 0.25], ["O", "4e", 0, 0.25, 0.3271], ["O", "4e", 0, 0.25, 0.9465], ["O", "16j", 0.1877, 0.0456, 0.1272]], "relaxed_in": "r²SCAN", "before_relaxation": {"source": "a calculated one from the Alexandria database", "space_group": "Imma", "cell": {"a": 7.287, "b": 7.295, "c": 10.385}, "sites": [["Rb", "4e", 0, 0.25, 0.6236], ["Os", "4a", 0, 0, 0], ["Sb", "4c", 0.25, 0.25, 0.25], ["O", "4e", 0, 0.25, 0.3273], ["O", "4e", 0, 0.25, 0.943], ["O", "16j", 0.1901, 0.0483, 0.1245]]}}, "values": {"formation_energy_eV_per_atom": -1.463, "energy_above_hull_meV_per_atom": 23, "cohesive_energy_eV_per_atom": 4.63, "band_gap_eV": 0.0, "states_at_fermi_level_per_eV_per_atom": 0.09, "unenhanced_sommerfeld_coefficient_mJ_per_K2_per_mol_of_atoms": 0.21, "density_g_per_cm3": 6.19, "volume_Å3_per_atom": 14.71, "magnetic_order": "antiferromagnetic", "kind_of_order_is_decided_in_this_method": null, "net_moment_μB_per_formula_unit": 0.0, "formation_energy_with_spin_orbit_eV_per_atom": -1.464, "band_gap_with_spin_orbit_eV": 0.0, "states_at_fermi_level_with_spin_orbit_per_eV_per_atom": null, "dimensions_of_bonding": 3, "is_polar": false, "nearest_neighbours_Å": {"Os–O": 1.89, "Sb–O": 1.96, "Rb–O": 3.1}, "neighbours": {"Rb": "10 O at 3.10 to 3.51 Å [4 more O at 3.64 to 3.69 Å]", "Os": "6 O (2 at 1.89 and 4 at 1.90 Å) [OsO₆ octahedron]", "Sb": "6 O (2 at 1.96 and 4 at 1.99 Å) [SbO₆ octahedron, angles 84 to 96°]", "O1": "2 Sb at 1.96 Å (133° apart) and 1 Rb at 3.12 Å", "O2": "2 Os at 1.89 Å (146° apart) and 1 Rb at 3.19 Å", "O3": "1 Os at 1.90 Å, 1 Sb at 1.99 Å (Os–O–Sb 136°) and 2 Rb at 3.10 and 3.51 Å"}, "shortest_distances_of_other_pairs_Å": {"Sb–Sb": 3.59, "Os–Sb": 3.6, "Os–Os": 3.61}, "lowest_mixture_of_other_formulas": [{"formula": "Rb2Sb4O11", "space_group": "C2/m", "share_of_atoms": 0.472, "formation_energy_eV_per_atom": -1.681, "structure_is_from": "the Materials Project"}, {"formula": "RbOs3O9", "space_group": "P6/mmm", "share_of_atoms": 0.361, "formation_energy_eV_per_atom": -1.272, "structure_is_by_analogy": true}, {"formula": "RbOsO4", "space_group": "I4_1/a", "share_of_atoms": 0.167, "formation_energy_eV_per_atom": -1.397, "structure_is_by_analogy": true}], "energy_above_that_mixture_meV_per_atom": 23}, "notes_on_the_results": {"notes": ["The values with spin–orbit coupling rest on a further run, with no atom moved and the spins started along c. All the others leave it out. The states vary steeply with energy near the Fermi level, so their average can be far from the density at that level itself.", "The states at the Fermi level are averaged over about 0.1 eV. Its bands overlap so little that this average may be what gives it most of them, so they and the Sommerfeld coefficient are only rough.", "Through its 6 O, Os shares corners with 2 Os (Os–O–Os 146°) and 4 Sb. Through its 6 O, Sb shares corners with 4 Os and 2 Sb (Sb–O–Sb 133°). That count leaves out Rb.", "Against the structure on which the magnetic orders were first compared, the lowest one's relaxation shifts atoms by up to 0.09 Å.", "Any gap is under 0.05 eV, as the valence and conduction bands touch or nearly do. They are at most 0.03 eV apart.", "With spin–orbit coupling it has no gap, as the valence and conduction bands overlap by at least 0.05 eV."]}, "run_times": {"relaxation_and_ground_state": ["The learned potential PET-MAD, first guess at the structure, which DFT may not use (18 atoms): 10 s on 4 vCPUs (AMD EPYC).", "r²SCAN single point, 2 runs (18 atoms): 18 s (5×5×5 k-mesh, light settings) and 21 s (48 k-points, spin-polarised) on 4 vCPUs (Intel Xeon).", "r²SCAN single point, 22 runs (spin-polarised): from 14 s (18 atoms, 5×5×5 k-mesh, light settings) to 3.7 min (72 atoms, 96 k-points) on 16 vCPUs, summing to 16 min.", "r²SCAN relaxation, 6 runs (spin-polarised): from 31 s (18 atoms, 144 k-points, 6 steps) to 5.4 min (72 atoms, 96 k-points, 4 steps) on 16 vCPUs (Intel Xeon), summing to 12 min.", "r²SCAN single point with band energies, 2 runs (18 atoms, 7×7×7 k-mesh, spin-polarised): 75 s (bands at 29 k-points) and 78 s (bands at 422 k-points) on 16 vCPUs (Intel Xeon).", "r²SCAN single point with density of states (18 atoms, 4×4×4 k-mesh, 8×8×8 k-mesh for the density of states, spin-polarised): 73 s on 16 vCPUs (Intel Xeon).", "r²SCAN+SOC single point with density of states (18 atoms, 4×4×4 k-mesh, 8×8×8 k-mesh for the density of states): 98 s on 16 vCPUs (Intel Xeon).", "r²SCAN+SOC single point with band energies (18 atoms, 4×4×4 k-mesh, bands at 17 k-points): 54 s on 16 vCPUs (Intel Xeon).", "Together these used 9.4 vCPU-hours."]}}